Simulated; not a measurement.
{"material": "AlN with Mg on 25% of the cation sites and Ta on 12.5% of the cation sites, as a (0001) film at +1% biaxial strain", "wanted": "its permittivity, stiffness and piezoelectric constants", "series": ["AlN with 2n Mg on cation sites and n Ta on cation sites, in a cell of 48 formula units, as a film at +1% strain: the number n changes", "AlN with 12 Mg on cation sites and 6 Ta on cation sites, in a cell of 48 formula units, as a film: the strain changes"], "method": "Plane-wave PAW DFT in our DFT code, at 0 K, in a neutral periodic cell of 48 formula units, Al30Mg12Ta6N48, with a smooth cutoff centred at 570 eV (510 in HSE06). Structures were searched with the learned potential PET-MAD, and relaxed on the forces of r²SCAN+rVV10. The cations are in one fixed quasi-random arrangement. The film is a bulk cell with no surfaces, whose plane is held at this strain from the same composition's stress-free wurtzite phase (positive is tensile). Its height is free. Values in r²SCAN, PBEsol and LDA are each relaxed again in that functional, on its own lattice. Gaps are between the last filled and the first empty level on four k-points that include Γ, after a search for lower electronic states, and HSE06's are on the r²SCAN+rVV10 structures. Optical permittivities and Born charges are by perturbation theory, on k-points that our DFT code refines. The ions' harmonic response, the stiffness and the Berry phases are by finite differences on the k-point (¼, ¼, ¼).", "definitions": "Permittivities are relative and at fixed strain, stiffnesses are at fixed field, and piezoelectric constants are the proper ones. All are those of one domain, with no part from moving walls, hopping defects or a change of phase. Axis 3 is c, from a cation to the anion that it bonds along c, and the tensors are averaged about it. d33f = e33/C33 and e31f = e31 − e33·C13/C33 are a clamped film's, kt² = e33²/(e33² + ε₀·ε33·C33), and the sound speed is the longitudinal one at open circuit. Stiffnesses are the slopes of the stress in the strained state, and C13 is that of σ3. The effective polar frequency is that at which one vibration with all the Born charges' strength would give the ions' part of the permittivity. The shifts are means along axis 3, for a field or a strain along it, and linearity is tested only there. Coordinations are Hoppe's effective ones.", "known_errors": ["Mean errors of r²SCAN+rVV10 against measurements at room temperature, with marks that were set beforehand: undoped wurtzites' stiffness, 5% on 15 values (mark 10%); undoped wurtzites' piezoelectric constants, 17% on 6 values (mark 20%); undoped wurtzites' static permittivity, 8% on 5 values (mark 15%); AlScN's stiffness, 5% on 14 values (mark 10%) and 8% on 6 changes with doping (mark 50%); AlScN's piezoelectric constants e, 10% on 11 values (mark 20%) and 22% on 2 changes with doping (mark 50%); AlScN's piezoelectric constants d, 13% on 7 values (mark 30%); d33 in wurtzite alloys other than AlScN, 57% on 4 values (mark 30%), which misses; their gain in d33, 37% on 6 changes with doping (mark 50%); AlN alloys' coupling, 36% on 7 values (mark 30%) and 65% on 2 changes with doping (mark 50%), which misses; AlN alloys' sound speed, 6% on 5 values (mark 7%) and 20% on 3 changes with doping (mark 50%); AlN alloys' static permittivity, 19% on 8 values (mark 20%); wurtzites' optical permittivity, 12% on 11 values (mark 10%) and 37% on 5 changes with doping (mark 50%), which misses.", "For AlN and its alloys alone, the sizes were off by these amounts: static permittivity −35 to +15% (9 values); constants e −13 to +24% (14 values); constants d −22 to +28% (9 values); coupling −4 to +94% (7 values); stiffness −16 to +14% (19 values); optical permittivity −6 to −3% (3 values).", "Most alloys' measured values are films' or resonators', and laboratories differ by up to about half, so that error may not all be the method's. Strained films, GaN's piezoelectric constants and hosts other than AlN, GaN and ZnO weren't checked against measurements.", "Against denser k-meshes, in three alloys, the semilocal permittivities, stiffnesses and e33 moved by 0.2% at most, and the shears' e by under 2%.", "In 8 polar cells VASP, along our DFT code's patterns of shifts, differed on average by 12.6% in the ions' part of ε33, 1.2% in e33 and 0.3% in C33.", "In 12 nitride alloys, the standard deviation between two or three quasi-random arrangements was 0 to 8% in e33, 1 to 12% in d33f and 0 to 5% in ε33."], "phases": {"wurtzite": {"static_permittivity_33": {"r²SCAN+rVV10": 11.67, "r²SCAN": 11.62, "PBEsol": 12.7, "LDA": 12.58}, "static_permittivity_11": {"r²SCAN+rVV10": 9.01, "r²SCAN": 9.05, "PBEsol": 9.62, "LDA": 9.4}, "optical_permittivity_33": {"r²SCAN+rVV10": 5.12, "r²SCAN": 5.09, "PBEsol": 5.66, "LDA": 5.6}, "optical_permittivity_11": {"r²SCAN+rVV10": 4.77, "r²SCAN": 4.74, "PBEsol": 5.21, "LDA": 5.14}, "e33_C_per_m2": {"r²SCAN+rVV10": 2.39, "r²SCAN": 2.28, "PBEsol": 2.53, "LDA": 2.71}, "e31_C_per_m2": {"r²SCAN+rVV10": -0.51, "r²SCAN": -0.48, "PBEsol": -0.55, "LDA": -0.59}, "e15_C_per_m2": {"r²SCAN+rVV10": -0.2, "r²SCAN": -0.18, "PBEsol": -0.22, "LDA": -0.24}, "d33f_pm_per_V": {"r²SCAN+rVV10": 11.77, "r²SCAN": 11.07, "PBEsol": 14.05, "LDA": 14.77}, "e31f_C_per_m2": {"r²SCAN+rVV10": -1.84, "r²SCAN": -1.69, "PBEsol": -2.1, "LDA": -2.34}, "thickness_coupling_kt2_percent": {"r²SCAN+rVV10": 21.4, "r²SCAN": 19.7, "PBEsol": 24.0, "LDA": 26.4}, "C33_GPa": {"r²SCAN+rVV10": 203, "r²SCAN": 206, "PBEsol": 180, "LDA": 183}, "C11_GPa": {"r²SCAN+rVV10": 297, "r²SCAN": 295, "PBEsol": 277, "LDA": 291}, "C12_GPa": {"r²SCAN+rVV10": 121, "r²SCAN": 117, "PBEsol": 118, "LDA": 127}, "C13_GPa": {"r²SCAN+rVV10": 112, "r²SCAN": 109, "PBEsol": 110, "LDA": 119}, "C44_GPa": {"r²SCAN+rVV10": 100, "r²SCAN": 100, "PBEsol": 92, "LDA": 96}, "sound_speed_along_c_km_per_s": {"r²SCAN+rVV10": 7.73, "r²SCAN": 7.72, "PBEsol": 7.42, "LDA": 7.51}, "gap_eV": {"r²SCAN+rVV10": 1.97, "r²SCAN": 1.98, "PBEsol": 1.67, "LDA": 1.64, "HSE06": 2.81}, "lattice_constants_A": {"r²SCAN+rVV10": [3.25, 4.999], "r²SCAN": [3.254, 5.014], "PBEsol": [3.259, 4.996], "LDA": [3.233, 4.944]}, "what_explains_them_in_r²SCAN+rVV10": {"c_over_a": 1.538, "mean_u": 0.391, "least_and_most_buckling_of_a_column_A": [0.36, 0.67], "volume_per_cation_site_A3": 22.86, "density_g_per_cm3": 4.327, "by_element": {"Al": {"coordination": 3.9, "bond_A": 1.904, "bader_charge_e": 2.49, "born_charge_11_33_e": [2.64, 2.75], "shift_against_N_pm_per_MV_per_cm": 0.27, "shift_against_N_pm_per_percent_of_strain": 1.12}, "Ta": {"coordination": 3.9, "bond_A": 1.952, "bader_charge_e": 2.51, "born_charge_11_33_e": [3.74, 4.53], "shift_against_N_pm_per_MV_per_cm": 0.33, "shift_against_N_pm_per_percent_of_strain": 2.06}, "Mg": {"coordination": 3.9, "bond_A": 2.052, "bader_charge_e": 1.7, "born_charge_11_33_e": [1.82, 2.04], "shift_against_N_pm_per_MV_per_cm": 0.31, "shift_against_N_pm_per_percent_of_strain": 1.57}, "N": {"coordination": 3.8, "bond_A": 1.94, "bader_charge_e": -2.3, "born_charge_11_33_e": [-2.57, -2.8]}}, "mean_stress_in_the_plane_GPa": 3.1, "effective_polar_frequency_11_33_per_cm": [600, 520], "ions'_part_of_the_permittivity_33": {"linear": 6.55, "between fields of ±1 MV/cm": 6.55}, "with_the_ions_clamped": {"e33_C_per_m2": -0.4, "C33_GPa": 386}, "ions'_part_of_e33_C_per_m2": {"linear": 2.79, "between strains of ±0.5%": 2.79}}}}, "changes": {"from": "AlN with Mg on 25% of the cation sites and Ta on 12.5% of the cation sites, as a (0001) film at 0% biaxial strain", "the wurtzite phase's static permittivity along c": {"r²SCAN+rVV10": 0.47, "r²SCAN": 0.44, "PBEsol": 0.58, "LDA": 0.61, "methods_agree_on_the_sign": "yes"}, "the wurtzite phase's e33, in C/m²": {"r²SCAN+rVV10": 0.34, "r²SCAN": 0.32, "PBEsol": 0.38, "LDA": 0.4, "methods_agree_on_the_sign": "yes"}, "the wurtzite phase's d33 with its plane clamped, in pm/V": {"r²SCAN+rVV10": 2.95, "r²SCAN": 2.73, "PBEsol": 3.77, "LDA": 4.05, "methods_agree_on_the_sign": "yes"}, "the wurtzite phase's thickness coupling kt², in %": {"r²SCAN+rVV10": 6.0, "r²SCAN": 5.5, "PBEsol": 6.9, "LDA": 7.4, "methods_agree_on_the_sign": "yes"}, "the wurtzite phase's C33, in GPa": {"r²SCAN+rVV10": -30, "r²SCAN": -28, "PBEsol": -30, "LDA": -33, "methods_agree_on_the_sign": "yes"}}, "r²SCAN+rVV10_structure_of_the_wurtzite_phase": {"cell_A": [[9.749, 0.0, 0.0], [0.0, 11.257, 0.0], [0.0, 0.0, 9.998]], "fractional_positions": {"Al": "0.9970 0.0020 0.9901; 0.1673 0.2506 0.9934; 0.9911 0.0017 0.5053; 0.1645 0.2565 0.5008; 0.9927 0.1678 0.7557; 0.1573 0.4198 0.7563; 0.9954 0.6640 0.2494; 0.1681 0.9242 0.2476; 0.9950 0.4886 0.5024; 0.9851 0.6599 0.7529; 0.1605 0.9269 0.7603; 0.3384 0.1672 0.2612; 0.5063 0.4083 0.2552; 0.5066 0.2505 0.4930; 0.3371 0.4888 0.9987; 0.5096 0.7522 0.9906; 0.5053 0.9286 0.2606; 0.5064 0.9167 0.7560; 0.8257 0.2503 0.9907; 0.6634 0.1614 0.2544; 0.6678 0.0007 0.5020; 0.8279 0.2523 0.5052; 0.6728 0.1623 0.7537; 0.8315 0.4163 0.7531; 0.6638 0.4955 0.9937; 0.8281 0.9197 0.2548; 0.6752 0.4927 0.5058; 0.8301 0.7543 0.5041; 0.6741 0.6621 0.7601; 0.8329 0.9190 0.7548", "Ta": "0.9991 0.1648 0.2421; 0.1611 0.7529 0.4886; 0.3328 0.1654 0.7400; 0.3322 0.6664 0.2361; 0.3300 0.6685 0.7633; 0.6742 0.6647 0.2408", "Mg": "0.1607 0.4172 0.2504; 0.9978 0.5004 0.9996; 0.1527 0.7586 0.9986; 0.3368 0.9989 0.0019; 0.5058 0.2520 0.0011; 0.3386 0.0024 0.4888; 0.5083 0.4167 0.7522; 0.3338 0.4879 0.4974; 0.5112 0.7513 0.5020; 0.6697 0.0007 0.9976; 0.8368 0.4161 0.2486; 0.8414 0.7541 0.9888", "N": "0.9981 0.9957 0.1934; 0.1717 0.2364 0.1868; 0.9982 0.1649 0.4401; 0.1532 0.4117 0.4538; 0.9999 0.0052 0.6917; 0.1569 0.2517 0.6938; 0.9997 0.1713 0.9477; 0.1778 0.4092 0.9434; 0.9989 0.5134 0.2016; 0.1608 0.7558 0.2144; 0.9933 0.6669 0.4492; 0.1477 0.9176 0.4397; 0.9968 0.4987 0.6940; 0.1645 0.7587 0.6866; 0.0043 0.6646 0.9282; 0.1572 0.9282 0.9426; 0.3344 0.0015 0.2166; 0.5008 0.2456 0.2114; 0.3299 0.1829 0.4518; 0.5171 0.4131 0.4445; 0.3330 0.9935 0.7014; 0.5062 0.2380 0.6862; 0.3254 0.1724 0.9284; 0.4999 0.4254 0.9535; 0.3458 0.5002 0.1965; 0.5023 0.7573 0.1936; 0.3302 0.6698 0.4314; 0.5148 0.9190 0.4440; 0.3191 0.5096 0.7053; 0.5016 0.7426 0.7083; 0.3399 0.6627 0.9597; 0.5012 0.9050 0.9387; 0.6688 0.9999 0.2065; 0.8295 0.2374 0.1877; 0.6722 0.1652 0.4462; 0.8331 0.4109 0.4547; 0.6683 0.9977 0.6929; 0.8350 0.2482 0.6936; 0.6744 0.1702 0.9351; 0.8209 0.4102 0.9414; 0.6579 0.5014 0.1904; 0.8395 0.7561 0.2046; 0.6820 0.6577 0.4342; 0.8351 0.9170 0.4465; 0.6805 0.5082 0.6919; 0.8290 0.7526 0.6922; 0.6622 0.6606 0.9508; 0.8447 0.9248 0.9363"}}, "run_times": ["one phase's search with PET-MAD, and its r²SCAN+rVV10 relaxations in our DFT code, 2 runs (96 atoms): 169 to 267 s each on 8 vCPUs (AMD EPYC).", "one phase's r²SCAN+rVV10 relaxations in our DFT code as a clamped film, with starts and steps from PET-MAD (96 atoms): 125 s on 8 vCPUs (Intel Xeon).", "r²SCAN+rVV10 relaxations and responses to fields and strains, for 1 phase, in our DFT code (96 atoms): 978 s on 16 vCPUs (Intel Xeon).", "the phases relaxed again in r²SCAN, in our DFT code, with steps from PET-MAD (96 atoms): 129 s on 8 vCPUs (Intel Xeon).", "r²SCAN relaxations and responses to fields and strains, for 1 phase, in our DFT code (96 atoms): 446 s on 16 vCPUs (AMD EPYC).", "the phases relaxed again in PBEsol, in our DFT code, with steps from PET-MAD (96 atoms): 154 s on 8 vCPUs (Intel Xeon).", "PBEsol relaxations and responses to fields and strains, for 1 phase, in our DFT code (96 atoms): 598 s on 16 vCPUs (Intel Xeon).", "the phases relaxed again in LDA, in our DFT code, with steps from PET-MAD (96 atoms): 126 s on 8 vCPUs (Intel Xeon).", "LDA relaxations and responses to fields and strains, for 1 phase, in our DFT code (96 atoms): 602 s on 16 vCPUs (Intel Xeon).", "HSE06 single points in our DFT code, with a search for lower electronic states (96 atoms): 166 s on 16 vCPUs (AMD EPYC)."]}